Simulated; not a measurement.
{"formula": "Ca3Si8P14", "space_group": "P2_1/c", "property": "large polarons", "method": {"name": "r²SCAN, by Fröhlich's model and Feynman's solution of it, from the band masses, the Born charges and the vibrations at Γ", "program": "dft", "known_error": "In our tests on six simple semiconductors and halides, the electrons' coupling lay within 20% of the value that follows from measurements in five (listed by Devreese, arXiv:cond-mat/0004497) and was half of it in CuCl (whose measured phonon we took from memory), and holes, edges of d or f bands and compounds of Pb, Bi or Po weren't tested."}, "notes": ["Masses are in electron masses, at the polar phonons' energy from each band edge, and α is the Fröhlich coupling. The model leaves out short-range forces, which can trap a carrier whatever its α.", "Here k is in the reciprocal vectors of the cell that is given.", "The remaining notes are on the crystal's structure and ground state.", "The gap in r²SCAN is typically 20 to 30% too narrow, by our tests."], "caution": "Some of these results are doubtful; see the notes after them.", "values": {"electron_frohlich_coupling": null, "electron_polaron_binding_meV": null, "electron_polaron_mass_m_e": null, "hole_frohlich_coupling": 0.519, "hole_polaron_binding_meV": 15, "hole_polaron_mass_m_e": 0.55, "mean_longitudinal_polar_phonon_meV": 28}, "structure": {"cell": {"a": 12.176, "b": 13.566, "c": 6.248, "beta": 90.85}, "sites": [["Ca", "2a", 0, 0, 0], ["Ca", "4e", 0.3322, 0.1542, 0.8254], ["Si", "4e", 0.0834, 0.1872, 0.4632], ["Si", "4e", 0.111, 0.6859, 0.0417], ["Si", "4e", 0.3476, 0.5467, 0.8833], ["Si", "4e", 0.3499, 0.6879, 0.3829], ["P", "4e", 0.141, 0.0537, 0.6422], ["P", "4e", 0.1458, 0.1786, 0.129], ["P", "4e", 0.1628, 0.5471, 0.8732], ["P", "4e", 0.167, 0.6736, 0.3871], ["P", "4e", 0.4088, 0.1031, 0.2876], ["P", "4e", 0.4174, 0.5535, 0.2241], ["P", "4e", 0.4244, 0.6795, 0.7165]], "relaxed_in": "r²SCAN", "starting_structure": "a calculated one from the Materials Project"}, "ground_state": {"method": "r²SCAN", "program": "dft", "energy_above_hull_meV_per_atom": 0, "magnetic_order": "none"}, "notes_on_the_results": {"notes": ["ε∞ is 9.77 and ε₀ is 13.8, and 1/ε∞ − 1/ε₀, as a mean over directions, is 0.0300. The longitudinal polar modes that screen most lie between 14 and 63 meV. One mean stands for them only roughly.", "Electrons, at the zone-boundary point k = (0.5, 0.5, −0.5): the conductivity mass is 0.94, and α uses ⟨√m⟩² = 1.0, over 2 bands. Summed over the polar modes, α is 0.70, and with a mean phonon of 28 meV the length √(ħ/2mω) is 11.5 Å. The polaron is bound by 19.7 meV, and its mass is 1.1. With the band's anisotropy, the coupling is taken to add to the polaron's mass as α = 0.84 would in a round band. By direction and band, the masses run from about 0.38 to 3.4 or more, so one mass stands for them only roughly. None of these numbers for the electrons counts as a value, since in r²SCAN another valley at a point near k = (0.02, 0, −0.45), or a flat stretch of the band, lies within 0.05 eV of their edge, and the model leaves that out.", "Holes, at Γ: the conductivity mass is 0.49, and α uses ⟨√m⟩² = 0.59. Summed over the polar modes, α is 0.52, and with a mean phonon of 28 meV the length √(ħ/2mω) is 15.1 Å. The polaron is bound by 14.8 meV, and its mass is 0.55. With the band's anisotropy, the coupling is taken to add to the polaron's mass as α = 0.69 would in a round band. By direction and band, the masses run from about 0.30 to 3.3 or more, so one mass stands for them only roughly.", "With so narrow a calculated gap, ε∞ and a light band's mass can be far off, and the polarons' values with them."]}, "run_times": {"this_property": ["r²SCAN DFPT Γ-point phonons, permittivity and Born charges with their ground state (50 atoms, 20 k-points, further k-points of its own for the field's response): 7.1 min on 16 vCPUs (AMD EPYC).", "r²SCAN single point with band energies (50 atoms, 12 k-points, bands at 105 k-points): 4 s on one H100 GPU.", "r²SCAN single point with band energies, 2 runs (50 atoms, 12 k-points): 23 s (bands at 14 k-points) and 86 s (bands at 105 k-points) on 16 vCPUs.", "r²SCAN single point with band energies (50 atoms, 12 k-points, bands at 28 k-points): 78 s on 4 vCPUs (Intel Xeon 6975P-C).", "Together these used 2.5 vCPU-hours and 4 s of an H100."]}}